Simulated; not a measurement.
{"formula": "Rb3Pm2ScTe6", "space_group": "C2/m", "property": "effective masses", "method": {"name": "r²SCAN+rVV10 without spin–orbit coupling or phonons, as the bare bands' conductivity masses, averaged over each edge's carriers at 300 K", "program": "Our DFT code and BoltzTraP2 26.3.1", "known_error": "We have no test with 4f electrons in the core, and in our tests against HSE06 with spin–orbit coupling, r²SCAN's mean masses were 8% off for the electrons of 12 semiconductors and 13% off for the holes of nine, which were mostly too light."}, "notes": ["A carrier's mass is the harmonic mean over directions.", "The distance to the next band is the least at one k-point, among the states within 0.1 eV of the edge.", "Spin–orbit coupling on its heavy atoms can change the masses markedly.", "Real 4f levels, which are left out, can lie within the gap, and then take the place of a band edge.", "Coordinates of k are in the reciprocal axes of the conventional cell.", "The remaining notes are on the crystal's structure and ground state.", "Pm is calculated as trivalent, with its 4f electrons held in the core, so their moment and levels are left out. Its PAW file is pslibrary's, regenerated with an added f projector that was set by agreement with VASP.", "The ground state leaves out spin–orbit coupling, which may narrow its gap.", "The gap in r²SCAN+rVV10 is typically 20 to 30% too narrow, by our tests."], "values": {"electron_mass_mₑ": 0.58, "electron_masses_by_direction_mₑ": {"at 2° from the normal to the ab plane": 0.88, "across that direction": 0.5}, "electron_density_of_states_mass_mₑ": 1.5, "effective_density_of_conduction_states_at_300_K_per_cm3": 4.5e+19, "conduction_bottom_at": "zone-boundary point k = (0, 1, 0)", "distance_to_the_next_conduction_band_eV": 0.15, "hole_mass_mₑ": 0.52, "hole_masses_by_direction_mₑ": {"along a": 0.36, "along b": 0.38, "normal to the ab plane": 2.6}, "hole_density_of_states_mass_mₑ": 0.95, "effective_density_of_valence_states_at_300_K_per_cm3": 2.3e+19, "valence_top_at": "Γ", "distance_to_the_next_valence_band_eV": 0.0}, "structure": {"cell": {"a": 7.781, "b": 13.477, "c": 8.82, "beta": 107.14}, "sites": [["Rb", "2a", 0, 0, 0], ["Rb", "4g", 0, 0.3276, 0], ["Pm", "4h", 0, 0.1659, 0.5], ["Sc", "2d", 0, 0.5, 0.5], ["Te", "4i", 0.2512, 0, 0.7031], ["Te", "8j", 0.2251, 0.3415, 0.7006]], "relaxed_in": "r²SCAN+rVV10", "starting_structure": "a calculated one from the Alexandria database"}, "ground_state": {"method": "r²SCAN+rVV10", "program": "our DFT code", "energy_above_hull_meV_per_atom": 11, "magnetic_order_without_4f_moments": "none"}, "run_times": {"this_property": ["Our DFT code, r²SCAN+rVV10 single point with band energies, 6 runs (12 atoms, 3×3×3 k-mesh): from 10 s (bands at 39 k-points) to 40 s (bands at 260 k-points) on 16 vCPUs (Intel Xeon), summing to 3.0 min.", "BoltzTraP2, band interpolation and Boltzmann transport (12 atoms, 6 bands, 793 irreducible k-points): 18 s on 4 vCPUs (Intel Xeon).", "Together these used 49 vCPU-minutes."]}}